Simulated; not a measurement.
{"formula": "SrAg2Ge2", "space_group": "I4/mmm", "property": "relaxed structure and formation energy", "method": {"name": "r²SCAN", "program": "dft", "known_error": "On alloys and other crystals with few anions or none in our tests, it missed measured formation enthalpies by 0.05 eV per atom and volumes by 1.5% on average."}, "notes": ["A learned potential took the relaxation's first steps, and DFT finished it. No distortion of lower symmetry was looked for, except any that an order of spins or orbitals brings, so the crystal may be unstable against one.", "The hull is built from a list of measured and predicted phases of these elements, in the same method. Most of those were relaxed by a learned potential and then loosely by DFT, which in a few left the potential's cell as it was.", "In our tests the cohesive energies of 22 transition metals missed by 0.4 eV per atom on average, and a compound carries its elements' errors in proportion.", "The states at the Fermi level are averaged over about 0.1 eV.", "The formation energy is relative to fcc Sr (ferromagnetic in r²SCAN, unlike the real metal; the moments lower it by about 8 meV per atom), fcc Ag and diamond Ge.", "Our list of phases has no other structure of this formula, so none was compared."], "values": {"formation_energy_eV_per_atom": -0.363, "energy_above_hull_meV_per_atom": 0, "cohesive_energy_eV_per_atom": 3.42, "band_gap_eV": 0.0, "states_at_fermi_level_per_eV_per_atom": 0.29, "unenhanced_sommerfeld_coefficient_mJ_per_K2_per_mol_of_atoms": 0.68, "density_g_per_cm3": 6.93, "volume_Å3_per_atom": 21.5, "magnetic_order": "none", "dimensions_of_bonding": 3, "is_polar": false, "nearest_neighbours_Å": {"Ge–Ge": 2.45, "Ag–Ge": 2.67, "Sr–Ge": 3.39}, "neighbours": {"Sr": "8 Ge at 3.39 Å and 8 Ag at 3.50 Å", "Ag": "4 Ge at 2.67 Å, 4 Ag at 3.16 Å and 4 Sr at 3.50 Å", "Ge": "1 Ge at 2.45 Å, 4 Ag at 2.67 Å and 4 Sr at 3.39 Å"}, "lowest_mixture_of_other_formulas": [{"formula": "Sr2AgGe3", "space_group": "Fmmm", "share_of_atoms": 0.6, "formation_energy_eV_per_atom": -0.6, "structure_is_from": "OQMD"}, {"formula": "Ag", "share_of_atoms": 0.3}, {"formula": "Ge", "share_of_atoms": 0.1}], "energy_above_that_mixture_meV_per_atom": -3}, "measured": ["Measured at an unlisted temperature: a = 4.450 Å and c = 10.850 Å (Zeitschrift für Naturforschung B 25, 1350, 1970; COD 7209368). The relaxed volume is 0.1% larger. In the measured cell, the relaxed fractional coordinates put every atom within 0.01 Å of its measured place.", "Measured: volume 21.49 Å³/atom (diffraction)."], "structure": {"cell": {"a": 4.469, "c": 10.767}, "sites": [["Sr", "2a", 0, 0, 0], ["Ag", "4d", 0, 0.5, 0.25], ["Ge", "4e", 0, 0, 0.3861]], "relaxed_in": "r²SCAN", "before_relaxation": {"source": "a measured one from the Crystallography Open Database", "space_group": "I4/mmm", "cell": {"a": 4.45, "c": 10.85}, "sites": [["Sr", "2a", 0, 0, 0], ["Ag", "4d", 0, 0.5, 0.25], ["Ge", "4e", 0, 0, 0.386]]}}, "notes_on_the_results": {"notes": ["The relaxed crystal is itself among the listed phases, one from the Materials Project, and the Materials Project or the COD lists a sample in its space group.", "No lower state came from starting with parallel spins."]}, "run_times": {"relaxation_and_ground_state": ["r²SCAN single point, 5 runs (5 atoms): from 3 s (288 k-points, light settings) to 12 s (288 k-points, spin-polarised, light settings) on 4 vCPUs (AMD EPYC), summing to 35 s.", "r²SCAN relaxation (5 atoms, 400 k-points, 5 steps): 27 s on 4 vCPUs (AMD EPYC).", "r²SCAN single point with band energies (5 atoms, 400 k-points, bands at 184 k-points): 11 s on 4 vCPUs (AMD EPYC).", "Together these used 4.9 vCPU-minutes."]}}